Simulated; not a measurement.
{"material": "P6₃/mmc Ho(10-10) on Pnnm CrB₄(101)", "family": "joints between two conductors", "design": {"substrate": "CrB4", "film": "Ho", "fit": 1}, "method": "One abrupt interface between two stoichiometric slabs in vacuum, at 0 K, with the film strained to the substrate. Indices are on the axes of each space group's standard setting. Each crystal was relaxed beforehand in r²SCAN+rVV10 in VASP. The learned potential PET-MAD ranked its faces and endings, and with D3 chose the arrangement, and but for magnetic metals and some other magnets set the film's thinning and inner displacements and each slab's far face, which DFT holds as they are. r²SCAN+rVV10 in our DFT code (PAW, 480 eV, dipole correction) relaxed up to 6 Å on each side of the interface, and the same atoms of each slab alone, for up to three pairs of endings. The values are those of the pair with the highest work of separation less the cost of its two cuts, which is the potential's less what the bare slabs gain in DFT.", "check_against_measurements": {"summary": "The works were compared with published values for 30 pairs. The 6 pairs of solid elements, whose values rest on estimated surface energies, were 0.27 J/m² off (root mean square), but the 24 of a metal on a carbide, nitride or boride, mostly measured as liquid drops and then raised by 28% (the median by which the solid metals' calculated surface energies exceed their liquids' measured surface tensions), were 1.3 J/m² too high on average, and their differences hardly beat predicting none (1.15 against 1.26 J/m²). The work functions of 41 faces, nearly all of elements, were 0.31 eV off, and 0.11 eV too low on average. Works between other compounds, and the distance, are unchecked. About a fifth of the library was added after this comparison: most of its magnets, ordered alloys and semimetals, every crystal of over 24 atoms, and those with Pr, Nd or a noble gas.", "properties": {"work of separation": {"bar": "missed, with an error in a change of 1.18 J/m², against a bar of 0.45 and 1.44 for predicting no change", "least_change_taken_as_resolved": "1.45 J/m²"}, "contact potential": {"bar": "missed, with an error in a change of 0.41 eV, against a bar of 0.30 and 0.82 for predicting no change", "least_change_taken_as_resolved": "0.45 eV"}}}, "known_limit": "Where our DFT code holds a lanthanide's 4f shell in the core, it uses pslibrary's PAW files with an added f projector. That projector was set by agreement with VASP, so a repeat in VASP isn't wholly independent.", "warnings": ["The 4f electrons of Ho are held in the core, as for a trivalent atom, by pslibrary's PAW files with an added f projector that was set by agreement with VASP.", "Nothing tests how far the two crystals would react in time, or whether this interface could be grown. Other faces, endings or oxygen contents can give very different values."], "substrate": {"formula": "CrB4", "space_group": "Pnnm", "lattice_lengths_A": [4.706, 5.452, 2.845], "face": "(101)", "cells_in_the_ending": 1, "outer_planes_before_relaxing": "B₄, Cr₂ at 0.5 Å, B₄ at 1.0 Å, B₄ at 2.5 Å", "on_the_relaxed_bare_face": "each element's outermost atom lies at a depth of 0.0 Å for B and 0.5 Å for Cr", "bare_work_function_eV": 5.33}, "film": {"formula": "Ho", "space_group": "P6_3/mmc", "lattice_lengths_A": [3.595, 3.595, 5.544], "face": "(10-10)", "cells_in_the_ending": 1, "outer_planes_before_relaxing": "Ho, Ho at 1.0 Å", "note": "The lattice lengths are the unstrained crystal's, and the bare levels the strained film's.", "bare_work_function_eV": 3.51}, "fit": "3 cells of Ho(10-10) on 2 of CrB₄(101), with [0001] along [10-1], in 60.0 Å² and 124 atoms; the film is strained by +1.1% and −0.8% in the plane and −0.2% along its normal", "values": {"work_of_separation_J_per_m2": 3.68, "shortest_distance_across_A": 2.48, "contact_potential_eV": -1.82}, "standard_errors": {}, "definitions": {"work_of_separation_J_per_m2": "The energy to part the interface into two relaxed slabs, with the film still strained.", "shortest_distance_across_A": "The shortest distance between an atom of the substrate and one of the film.", "contact_potential_eV": "The film's work function less the substrate's, on the bare faces that join."}, "search": ["the learned potential PET-MAD, with D3's dispersion, relaxed 32 placings, and has a work of separation of 3.76 J/m² for this one", "CrB₄ ends, before relaxing and in one cell of its face, in B₄, Cr₂ at 0.5 Å, B₄ at 1.0 Å, B₄ at 2.5 Å", "Ho ends, before relaxing and in one cell of its face, in Ho, Ho at 1.0 Å", "the potential has no spin, and was given Y in place of Ho"], "other_endings": [], "bonding": "shortest distance across 2.48 Å (Ho–B, the film's atom first); contacts within 1.17 times their covalent radii and 0.7 Å of both atoms' shortest: Ho–B 43.4 per nm² at 2.48–3.16 Å, Ho–Cr 10.0 per nm² at 2.73–3.29 Å", "structure": {"cell_A": [[0.0, 5.499, 0.0], [-10.903, 0.0, 0.0], [0.0, 0.0, 35.84]], "symbols": "B B B B Cr Cr B B B B B B B B Cr Cr B B B B B B B B Cr Cr B B B B B B B B Cr Cr B B B B B B B B Cr Cr B B B B B B B B Cr Cr B B B B B B B B Cr Cr B B B B B B B B Cr Cr B B B B B B B B Cr Cr B B B B B B B B Cr Cr B B B B Ho Ho Ho Ho Ho Ho Ho Ho Ho Ho Ho Ho Ho Ho Ho Ho Ho Ho Ho Ho Ho Ho Ho Ho", "substrate_atoms": 100, "positions_from_the_learned_potential_A": [[-1.78, 4.88, 6.63], [-0.94, 2.12, 6.63], [-3.4, 5.13, 6.8], [-4.77, 2.38, 6.8], [-5.45, 0.33, 7.11], [-2.72, 3.08, 7.11], [-2.0, 0.98, 7.31], [-0.72, 3.73, 7.31], [-3.7, 1.25, 7.48], [-4.48, 4.0, 7.48], [-1.74, 3.46, 8.88], [-0.99, 0.71, 8.88], [-3.43, 3.75, 9.05], [-4.74, 1.0, 9.05], [-5.45, 4.41, 9.46], [-2.72, 1.66, 9.46], [-2.01, 5.05, 9.84], [-0.71, 2.3, 9.85], [-3.71, 5.32, 9.99], [-4.47, 2.57, 9.99], [-1.74, 2.04, 11.32], [-0.98, 4.79, 11.32], [-3.44, 2.29, 11.47], [-4.73, 5.04, 11.47], [-5.45, 2.94, 11.86], [-2.73, 0.19, 11.86], [-2.01, 3.6, 12.26], [-0.72, 0.85, 12.26], [-3.71, 3.85, 12.41], [-4.47, 1.1, 12.41], [-1.75, 0.54, 13.74], [-0.98, 3.3, 13.74], [-3.45, 0.79, 13.89], [-4.72, 3.56, 13.89], [-5.45, 1.47, 14.28], [-2.72, 4.21, 14.3], [-2.01, 2.13, 14.69], [-0.74, 4.87, 14.71], [-3.69, 2.38, 14.83], [-4.48, 5.14, 14.85], [-1.74, 4.59, 16.26], [-1.03, 1.79, 16.18], [-3.46, 4.88, 16.4], [-4.65, 2.01, 16.29], [-5.48, 0.05, 16.65], [-2.75, 2.77, 16.73], [-2.05, 0.66, 17.17], [-0.67, 3.32, 17.03], [-3.72, 0.97, 17.4], [-4.59, 3.63, 16.99], [-7.23, 4.88, 6.63], [-6.39, 2.12, 6.63], [-8.85, 5.13, 6.8], [-10.22, 2.38, 6.8], [-10.9, 0.33, 7.11], [-8.17, 3.08, 7.11], [-7.45, 0.98, 7.31], [-6.18, 3.73, 7.31], [-9.15, 1.25, 7.48], [-9.93, 4.0, 7.48], [-7.19, 3.46, 8.88], [-6.44, 0.71, 8.88], [-8.88, 3.75, 9.05], [-10.2, 1.0, 9.05], [-0.0, 4.41, 9.46], [-8.18, 1.66, 9.46], [-7.47, 5.05, 9.84], [-6.16, 2.3, 9.85], [-9.16, 5.32, 9.99], [-9.92, 2.57, 9.99], [-7.2, 2.04, 11.32], [-6.43, 4.79, 11.32], [-8.89, 2.29, 11.47], [-10.19, 5.04, 11.47], [0.0, 2.94, 11.86], [-8.18, 0.19, 11.86], [-7.46, 3.6, 12.26], [-6.17, 0.85, 12.26], [-9.16, 3.85, 12.41], [-9.92, 1.1, 12.41], [-7.2, 0.58, 13.74], [-6.43, 3.33, 13.74], [-8.91, 0.8, 13.88], [-10.18, 3.54, 13.88], [-0.01, 1.46, 14.28], [-8.18, 4.22, 14.28], [-7.44, 2.16, 14.68], [-6.19, 4.9, 14.68], [-9.16, 2.38, 14.83], [-9.95, 5.12, 14.82], [-7.25, 4.68, 16.19], [-6.38, 1.97, 16.21], [-8.99, 4.78, 16.29], [-10.2, 2.12, 16.37], [-10.87, 0.03, 16.67], [-8.18, 2.78, 16.64], [-7.41, 0.84, 17.02], [-6.25, 3.6, 17.14], [-9.08, 0.93, 17.07], [-9.96, 3.67, 17.35], [-0.71, 1.86, 29.21], [-9.8, 4.61, 28.1], [-2.52, 1.86, 26.12], [-0.7, 4.61, 25.04], [-0.67, 1.86, 22.88], [-9.8, 4.62, 21.94], [-2.41, 1.85, 19.73], [-0.83, 4.61, 19.15], [-4.35, 1.86, 29.21], [-2.53, 4.61, 28.1], [-6.16, 1.86, 26.12], [-4.34, 4.61, 25.04], [-4.36, 1.85, 22.81], [-2.51, 4.6, 22.12], [-5.97, 1.88, 19.05], [-4.21, 4.65, 19.18], [-7.98, 1.86, 29.21], [-6.16, 4.61, 28.1], [-9.79, 1.86, 26.12], [-7.97, 4.61, 25.04], [-7.97, 1.86, 22.78], [-6.2, 4.61, 21.9], [-9.78, 1.94, 19.4], [-8.02, 4.68, 18.81]], "relaxed_positions_A": [[-1.78, 4.88, 6.63], [-0.94, 2.12, 6.63], [-3.4, 5.13, 6.8], [-4.77, 2.38, 6.8], [-5.45, 0.33, 7.11], [-2.72, 3.08, 7.11], [-2.0, 0.98, 7.31], [-0.72, 3.73, 7.31], [-3.7, 1.25, 7.48], [-4.48, 4.0, 7.48], [-1.74, 3.46, 8.88], [-0.99, 0.71, 8.88], [-3.43, 3.75, 9.05], [-4.74, 1.0, 9.05], [-5.45, 4.41, 9.46], [-2.72, 1.66, 9.46], [-2.01, 5.05, 9.84], [-0.71, 2.3, 9.85], [-3.71, 5.32, 9.99], [-4.47, 2.57, 9.99], [-1.74, 2.04, 11.32], [-0.98, 4.79, 11.32], [-3.44, 2.29, 11.47], [-4.73, 5.04, 11.47], [-5.45, 2.94, 11.86], [-2.73, 0.19, 11.86], [-2.01, 3.6, 12.26], [-0.72, 0.85, 12.26], [-3.71, 3.85, 12.41], [-4.47, 1.1, 12.41], [-1.74, 0.55, 13.76], [-0.99, 3.31, 13.76], [-3.44, 0.81, 13.9], [-4.72, 3.57, 13.9], [-5.45, 1.49, 14.28], [-2.72, 4.22, 14.29], [-2.01, 2.13, 14.71], [-0.73, 4.87, 14.72], [-3.69, 2.4, 14.83], [-4.46, 5.15, 14.85], [-1.72, 4.58, 16.28], [-1.02, 1.81, 16.23], [-3.44, 4.88, 16.42], [-4.68, 2.05, 16.31], [-5.48, 0.04, 16.65], [-2.76, 2.79, 16.72], [-2.06, 0.61, 17.18], [-0.67, 3.3, 17.13], [-3.72, 0.97, 17.36], [-4.56, 3.66, 17.1], [-7.23, 4.88, 6.63], [-6.39, 2.12, 6.63], [-8.85, 5.13, 6.8], [-10.22, 2.38, 6.8], [-10.9, 0.33, 7.11], [-8.17, 3.08, 7.11], [-7.45, 0.98, 7.31], [-6.18, 3.73, 7.31], [-9.15, 1.25, 7.48], [-9.93, 4.0, 7.48], [-7.19, 3.46, 8.88], [-6.44, 0.71, 8.88], [-8.88, 3.75, 9.05], [-10.2, 1.0, 9.05], [-0.0, 4.41, 9.46], [-8.18, 1.66, 9.46], [-7.47, 5.05, 9.84], [-6.16, 2.3, 9.85], [-9.16, 5.32, 9.99], [-9.92, 2.57, 9.99], [-7.2, 2.04, 11.32], [-6.43, 4.79, 11.32], [-8.89, 2.29, 11.47], [-10.19, 5.04, 11.47], [0.0, 2.94, 11.86], [-8.18, 0.19, 11.86], [-7.46, 3.6, 12.26], [-6.17, 0.85, 12.26], [-9.16, 3.85, 12.41], [-9.92, 1.1, 12.41], [-7.2, 0.58, 13.75], [-6.43, 3.33, 13.75], [-8.91, 0.82, 13.9], [-10.19, 3.56, 13.9], [-0.01, 1.47, 14.29], [-8.19, 4.23, 14.28], [-7.46, 2.16, 14.67], [-6.18, 4.91, 14.67], [-9.17, 2.4, 14.85], [-9.94, 5.14, 14.84], [-7.24, 4.67, 16.19], [-6.4, 1.92, 16.19], [-8.96, 4.79, 16.32], [-10.2, 2.12, 16.4], [-10.87, 0.05, 16.7], [-8.16, 2.78, 16.66], [-7.42, 0.8, 17.02], [-6.22, 3.55, 17.04], [-9.09, 0.93, 17.15], [-9.94, 3.66, 17.36], [-0.55, 1.69, 28.98], [-9.64, 4.44, 27.87], [-2.36, 1.69, 25.89], [-0.54, 4.44, 24.81], [-0.52, 1.68, 22.64], [-9.62, 4.44, 21.93], [-2.23, 1.95, 19.5], [-0.65, 4.72, 19.2], [-4.19, 1.69, 28.98], [-2.37, 4.44, 27.87], [-6.0, 1.69, 25.89], [-4.18, 4.44, 24.81], [-4.18, 1.66, 22.59], [-2.32, 4.41, 22.01], [-5.77, 1.92, 18.96], [-4.01, 4.77, 19.27], [-7.82, 1.69, 28.98], [-6.0, 4.44, 27.87], [-9.63, 1.69, 25.89], [-7.81, 4.44, 24.81], [-7.8, 1.68, 22.6], [-6.07, 4.41, 21.84], [-9.67, 1.98, 19.48], [-7.92, 4.68, 18.83]], "largest_force_eV_per_A": 0.068}, "run_times": ["structure search with the learned potential PET-MAD and D3 (124 atoms): 291 s on 16 vCPUs (AMD EPYC).", "r²SCAN+rVV10 relaxation of a slab in our DFT code, 3 runs (24 to 124 atoms): 49 to 611 s each on 16 vCPUs (Intel Xeon).", "r²SCAN+rVV10 single point of a slab in our DFT code, 3 runs (24 to 124 atoms): 34 to 432 s each on 16 vCPUs (Intel Xeon)."]}